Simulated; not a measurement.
{"formula": "K2Na3InO4", "space_group": "Pnnm", "property": "electric field gradients and quadrupole couplings", "method": {"name": "r²SCAN", "program": "dft", "known_error": "In our tests on 74 crystals, 83 quadrupole couplings of various elements lay typically 10% from the measured ones, and within 25% four times in five, though small ones can be far off."}, "notes": ["The gradients are for atoms at rest. Vzz is the tensor's principal value of largest size. A coupling is the size of eQVzz/h, for the isotope's tabulated quadrupole moment Q (Stone, IAEA, INDC(NDS)-0833, 2021). A site's number counts its element's sites in the structure's order.", "Spin–orbit coupling is left out, which can move the gradients at and beside In. In our tests it moved some heavy elements' by next to nothing, and Bi's in Bi₂Se₃ by over half.", "The remaining notes are on the crystal's structure and ground state.", "The gap in r²SCAN is typically 20 to 30% too narrow, by our tests."], "caution": "Some of these results are doubtful; see the notes after them.", "structure": {"cell": {"a": 9.212, "b": 9.504, "c": 7.533}, "sites": [["K", "4e", 0, 0, 0.2438], ["K", "4g", 0.2667, 0.2637, 0], ["Na", "4g", 0.2629, 0.925, 0], ["Na", "8h", 0.0175, 0.3495, 0.2487], ["In", "4g", 0.2274, 0.6284, 0], ["O", "4g", 0.0578, 0.778, 0], ["O", "4g", 0.4314, 0.7234, 0], ["O", "8h", 0.1994, 0.5164, 0.2327]], "relaxed_in": "r²SCAN", "starting_structure": "a measured one from the Crystallography Open Database"}, "values": {"sites": {"K1": {"Vzz_1e21_V_per_m2": 1.94, "asymmetry": 0.72, "isotope": "39K", "quadrupole_coupling_size_MHz": 2.83, "highest_NQR_line_MHz": 1.53}, "K2": {"Vzz_1e21_V_per_m2": 1.41, "asymmetry": 0.69, "isotope": "39K", "quadrupole_coupling_size_MHz": 2.05, "highest_NQR_line_MHz": 1.1}, "Na1": {"Vzz_1e21_V_per_m2": -1.81, "asymmetry": 0.99, "isotope": "23Na", "quadrupole_coupling_size_MHz": 4.54, "highest_NQR_line_MHz": 2.62}, "Na2": {"Vzz_1e21_V_per_m2": 1.42, "asymmetry": 0.56, "isotope": "23Na", "quadrupole_coupling_size_MHz": 3.56, "highest_NQR_line_MHz": 1.87}, "In": {"Vzz_1e21_V_per_m2": 4.62, "asymmetry": 0.79, "Vzz_axis": "at 63° to its shortest bond (to O)", "isotope": "115In", "quadrupole_coupling_size_MHz": 86.2, "highest_NQR_line_MHz": 13.6}, "O1": {"Vzz_1e21_V_per_m2": 6.58, "asymmetry": 0.06, "isotope": "17O", "quadrupole_coupling_size_MHz": 4.08, "highest_NQR_line_MHz": 1.22}, "O2": {"Vzz_1e21_V_per_m2": 6.62, "asymmetry": 0.17, "isotope": "17O", "quadrupole_coupling_size_MHz": 4.1, "highest_NQR_line_MHz": 1.22}, "O3": {"Vzz_1e21_V_per_m2": 6.08, "asymmetry": 0.39, "isotope": "17O", "quadrupole_coupling_size_MHz": 3.76, "highest_NQR_line_MHz": 1.1}}}, "ground_state": {"method": "r²SCAN", "program": "dft", "energy_above_hull_meV_per_atom": 0, "magnetic_order": "none"}, "notes_on_the_results": {"notes": ["By Löwdin's projections, In's p orbital along the axis of Vzz holds 0.47 electrons, and the two across it 0.47 each on average. These counts move charge from anions to cations, so they compare only between sites with like neighbours, and to about 0.03 electron. In our tests an imbalance of under 0.2 electron followed the gradient poorly.", "Where the asymmetry is near 1, Vzz's sign and axis say little."]}, "run_times": {"this_property": ["r²SCAN single point with electric field gradients (40 atoms, 72 k-points): 20 s on 16 vCPUs (AMD EPYC).", "r²SCAN single point (40 atoms, 72 k-points): 36 s on 16 vCPUs (AMD EPYC).", "Together these used 15 vCPU-minutes."]}}